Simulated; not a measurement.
{"series": "On HfF₄(100), one Hf atom takes one OH after another", "what_changes": "their number", "about": "These values are gathered from the members' own records, and the series may have further members that aren't given here. A pair of members is compared in the methods that have both. The methods disagree on it if two put it in opposite orders, each by more than any stated margin, and it's otherwise too close to tell if one is within that margin. Signs are counted likewise. A percentage is null where the mean size is within the margin. Agreement between methods doesn't show that they're right.", "quantities": [{"quantity": "the energy to take up the last ligand from its acid, in eV", "methods_and_checks": ["A model of a step in thermal atomic layer etching. Materials and reagents are varied systematically, so this pair needn't be a known or workable etch. Each value is the energy of its equation's right side less the left, so a large positive one is a very unfavourable step. What isn't in square brackets is a gas. Each gas is the one written molecule, though some would condense or form dimers, as those of Al and Ga do strongly. Plane-wave PAW DFT, with no zero-point terms. Learned potentials proposed the structures, r²SCAN+rVV10 converged them, and any other method is a single point on those. RPBE has no dispersion term, so can put a state that dispersion binds, as it does a large adsorbed molecule, far too high. This sort missed our check against the temperatures at which chlorosilanes and TiCl₄ begin to etch fluoride powders, which tests only an order. Over 17 cases, the energy of an atom's whole removal from one flat face in r²SCAN+rVV10 put 28 of 38 like pairs (74%) in the measured order, where the mark was 75% and chance gives 50%. Those cases rest on seven slabs, and no other ligand or sort of surface was tested. With two or more ligands on the atom, one search alone can miss a far lower form. "], "members": [{"member": "1", "note": "[surface] + H₂O → [Hf with 1 OH] + HF.", "r²SCAN+rVV10": 0.19, "HSE06-D3(BJ)": 0.15, "rev-vdW-DF2": 0.18, "RPBE": 0.27, "ωB97M-V": 0.18}, {"member": "2", "note": "[Hf with 1 OH] + H₂O → [Hf with 2 OH] + HF.", "r²SCAN+rVV10": 0.29, "HSE06-D3(BJ)": 0.25, "rev-vdW-DF2": 0.27, "RPBE": 0.37, "ωB97M-V": 0.24}, {"member": "3", "note": "[Hf with 2 OH] + H₂O → [Hf with 3 OH] + HF.", "r²SCAN+rVV10": 0.34, "HSE06-D3(BJ)": 0.31, "rev-vdW-DF2": 0.31, "RPBE": 0.42, "ωB97M-V": 0.29}, {"member": "4", "note": "[Hf with 3 OH] + H₂O → [Hf with 4 OH] + HF. With 4 OH, 1 OH lies under the surface, and no way there was calculated. So that state's energy isn't that of binding on top.", "r²SCAN+rVV10": 0.41, "HSE06-D3(BJ)": 0.38, "rev-vdW-DF2": 0.38, "RPBE": 0.55, "ωB97M-V": 0.39}], "agreement": {"margin": 0.03, "all methods but RPBE": {"on_each_member's_sign": {"agree": 4, "disagree": 0}, "on_each_pair's_order": {"agree": 6, "disagree": 0}}, "all methods": {"on_each_member's_sign": {"agree": 4, "disagree": 0}, "on_each_pair's_order": {"agree": 6, "disagree": 0}}, "HSE06-D3(BJ) against r²SCAN+rVV10": {"on_each_member's_sign": {"agree": 4, "disagree": 0}, "on_each_pair's_order": {"agree": 6, "disagree": 0}, "mean_difference": -0.035, "mean_absolute_difference_as_percent_of_the_mean_size": 11.4, "mean_absolute_difference_in_changes_between_members_as_percent_of_their_mean_size": 5.6}, "rev-vdW-DF2 against r²SCAN+rVV10": {"on_each_member's_sign": {"agree": 4, "disagree": 0}, "on_each_pair's_order": {"agree": 6, "disagree": 0}, "mean_difference": -0.0225, "mean_absolute_difference_as_percent_of_the_mean_size": 7.3, "mean_absolute_difference_in_changes_between_members_as_percent_of_their_mean_size": 9.9}, "ωB97M-V against r²SCAN+rVV10": {"on_each_member's_sign": {"agree": 4, "disagree": 0}, "on_each_pair's_order": {"agree": 6, "disagree": 0}, "mean_difference": -0.0325, "mean_absolute_difference_as_percent_of_the_mean_size": 10.6, "mean_absolute_difference_in_changes_between_members_as_percent_of_their_mean_size": 21.1}, "RPBE against r²SCAN+rVV10": {"on_each_member's_sign": {"agree": 4, "disagree": 0}, "on_each_pair's_order": {"agree": 6, "disagree": 0}, "mean_difference": 0.095, "mean_absolute_difference_as_percent_of_the_mean_size": 30.9, "mean_absolute_difference_in_changes_between_members_as_percent_of_their_mean_size": 25.4}}}, {"quantity": "the energy for the atom to leave with its ligands, in eV", "methods_and_checks": ["A model of a step in thermal atomic layer etching. Materials and reagents are varied systematically, so this pair needn't be a known or workable etch. Each value is the energy of its equation's right side less the left, so a large positive one is a very unfavourable step. What isn't in square brackets is a gas. Each gas is the one written molecule, though some would condense or form dimers, as those of Al and Ga do strongly. Plane-wave PAW DFT, with no zero-point terms. Learned potentials proposed the structures, r²SCAN+rVV10 converged them, and any other method is a single point on those. RPBE has no dispersion term, so can put a state that dispersion binds, as it does a large adsorbed molecule, far too high. This sort missed our check against the temperatures at which chlorosilanes and TiCl₄ begin to etch fluoride powders, which tests only an order. Over 17 cases, the energy of an atom's whole removal from one flat face in r²SCAN+rVV10 put 28 of 38 like pairs (74%) in the measured order, where the mark was 75% and chance gives 50%. Those cases rest on seven slabs, and no other ligand or sort of surface was tested. With two or more ligands on the atom, one search alone can miss a far lower form. "], "members": [{"member": "1", "note": "[Hf with 1 OH] → [vacancy] + HfF₃(OH).", "r²SCAN+rVV10": 3.95, "HSE06-D3(BJ)": 3.53, "rev-vdW-DF2": 2.99, "RPBE": 1.07, "ωB97M-V": 3.96}, {"member": "2", "note": "[Hf with 2 OH] → [vacancy] + HfF₂(OH)₂.", "r²SCAN+rVV10": 4.19, "HSE06-D3(BJ)": 3.78, "rev-vdW-DF2": 3.24, "RPBE": 1.28, "ωB97M-V": 4.21}, {"member": "3", "note": "[Hf with 3 OH] → [vacancy] + HfF(OH)₃.", "r²SCAN+rVV10": 4.44, "HSE06-D3(BJ)": 4.03, "rev-vdW-DF2": 3.5, "RPBE": 1.46, "ωB97M-V": 4.48}, {"member": "4", "note": "[Hf with 4 OH] → [vacancy] + Hf(OH)₄. With 4 OH, 1 OH lies under the surface, and no way there was calculated. So that state's energy isn't that of binding on top.", "r²SCAN+rVV10": 4.67, "HSE06-D3(BJ)": 4.26, "rev-vdW-DF2": 3.75, "RPBE": 1.58, "ωB97M-V": 4.7}], "agreement": {"margin": 0.03, "all methods but RPBE": {"on_each_member's_sign": {"agree": 4, "disagree": 0}, "on_each_pair's_order": {"agree": 6, "disagree": 0}}, "all methods": {"on_each_member's_sign": {"agree": 4, "disagree": 0}, "on_each_pair's_order": {"agree": 6, "disagree": 0}}, "HSE06-D3(BJ) against r²SCAN+rVV10": {"on_each_member's_sign": {"agree": 4, "disagree": 0}, "on_each_pair's_order": {"agree": 6, "disagree": 0}, "mean_difference": -0.413, "mean_absolute_difference_as_percent_of_the_mean_size": 9.6, "mean_absolute_difference_in_changes_between_members_as_percent_of_their_mean_size": 1.2}, "rev-vdW-DF2 against r²SCAN+rVV10": {"on_each_member's_sign": {"agree": 4, "disagree": 0}, "on_each_pair's_order": {"agree": 6, "disagree": 0}, "mean_difference": -0.943, "mean_absolute_difference_as_percent_of_the_mean_size": 21.9, "mean_absolute_difference_in_changes_between_members_as_percent_of_their_mean_size": 5.4}, "ωB97M-V against r²SCAN+rVV10": {"on_each_member's_sign": {"agree": 4, "disagree": 0}, "on_each_pair's_order": {"agree": 6, "disagree": 0}, "mean_difference": 0.025, "mean_absolute_difference_as_percent_of_the_mean_size": 0.6, "mean_absolute_difference_in_changes_between_members_as_percent_of_their_mean_size": 4.1}, "RPBE against r²SCAN+rVV10": {"on_each_member's_sign": {"agree": 4, "disagree": 0}, "on_each_pair's_order": {"agree": 6, "disagree": 0}, "mean_difference": -2.96, "mean_absolute_difference_as_percent_of_the_mean_size": 68.8, "mean_absolute_difference_in_changes_between_members_as_percent_of_their_mean_size": 29.0}}}, {"quantity": "the energy of the whole removal from this site, in eV", "methods_and_checks": ["A model of a step in thermal atomic layer etching. Materials and reagents are varied systematically, so this pair needn't be a known or workable etch. Each value is the energy of its equation's right side less the left, so a large positive one is a very unfavourable step. What isn't in square brackets is a gas. Each gas is the one written molecule, though some would condense or form dimers, as those of Al and Ga do strongly. Plane-wave PAW DFT, with no zero-point terms. Learned potentials proposed the structures, r²SCAN+rVV10 converged them, and any other method is a single point on those. RPBE has no dispersion term, so can put a state that dispersion binds, as it does a large adsorbed molecule, far too high. This sort missed our check against the temperatures at which chlorosilanes and TiCl₄ begin to etch fluoride powders, which tests only an order. Over 17 cases, the energy of an atom's whole removal from one flat face in r²SCAN+rVV10 put 28 of 38 like pairs (74%) in the measured order, where the mark was 75% and chance gives 50%. Those cases rest on seven slabs, and no other ligand or sort of surface was tested. With two or more ligands on the atom, one search alone can miss a far lower form. "], "members": [{"member": "1", "note": "[surface] + H₂O → [vacancy] + HfF₃(OH) + HF.", "r²SCAN+rVV10": 4.14, "HSE06-D3(BJ)": 3.68, "rev-vdW-DF2": 3.17, "RPBE": 1.34, "ωB97M-V": 4.13}, {"member": "2", "note": "[surface] + 2 H₂O → [vacancy] + HfF₂(OH)₂ + 2 HF.", "r²SCAN+rVV10": 4.68, "HSE06-D3(BJ)": 4.18, "rev-vdW-DF2": 3.69, "RPBE": 1.92, "ωB97M-V": 4.63}, {"member": "3", "note": "[surface] + 3 H₂O → [vacancy] + HfF(OH)₃ + 3 HF.", "r²SCAN+rVV10": 5.26, "HSE06-D3(BJ)": 4.74, "rev-vdW-DF2": 4.26, "RPBE": 2.52, "ωB97M-V": 5.19}, {"member": "4", "note": "[surface] + 4 H₂O → [vacancy] + Hf(OH)₄ + 4 HF.", "r²SCAN+rVV10": 5.91, "HSE06-D3(BJ)": 5.35, "rev-vdW-DF2": 4.88, "RPBE": 3.19, "ωB97M-V": 5.8}], "agreement": {"margin": 0.03, "all methods but RPBE": {"on_each_member's_sign": {"agree": 4, "disagree": 0}, "on_each_pair's_order": {"agree": 6, "disagree": 0}}, "all methods": {"on_each_member's_sign": {"agree": 4, "disagree": 0}, "on_each_pair's_order": {"agree": 6, "disagree": 0}}, "HSE06-D3(BJ) against r²SCAN+rVV10": {"on_each_member's_sign": {"agree": 4, "disagree": 0}, "on_each_pair's_order": {"agree": 6, "disagree": 0}, "mean_difference": -0.51, "mean_absolute_difference_as_percent_of_the_mean_size": 10.2, "mean_absolute_difference_in_changes_between_members_as_percent_of_their_mean_size": 5.4}, "rev-vdW-DF2 against r²SCAN+rVV10": {"on_each_member's_sign": {"agree": 4, "disagree": 0}, "on_each_pair's_order": {"agree": 6, "disagree": 0}, "mean_difference": -0.997, "mean_absolute_difference_as_percent_of_the_mean_size": 20.0, "mean_absolute_difference_in_changes_between_members_as_percent_of_their_mean_size": 3.2}, "ωB97M-V against r²SCAN+rVV10": {"on_each_member's_sign": {"agree": 4, "disagree": 0}, "on_each_pair's_order": {"agree": 6, "disagree": 0}, "mean_difference": -0.06, "mean_absolute_difference_as_percent_of_the_mean_size": 1.2, "mean_absolute_difference_in_changes_between_members_as_percent_of_their_mean_size": 5.4}, "RPBE against r²SCAN+rVV10": {"on_each_member's_sign": {"agree": 4, "disagree": 0}, "on_each_pair's_order": {"agree": 6, "disagree": 0}, "mean_difference": -2.75, "mean_absolute_difference_as_percent_of_the_mean_size": 55.1, "mean_absolute_difference_in_changes_between_members_as_percent_of_their_mean_size": 4.4}}}, {"quantity": "the energy of the whole removal from the bulk crystal, in eV", "methods_and_checks": ["A model of a step in thermal atomic layer etching. Materials and reagents are varied systematically, so this pair needn't be a known or workable etch. Each value is the energy of its equation's right side less the left, so a large positive one is a very unfavourable step. What isn't in square brackets is a gas. Each gas is the one written molecule, though some would condense or form dimers, as those of Al and Ga do strongly. Plane-wave PAW DFT, with no zero-point terms. Learned potentials proposed the structures, r²SCAN+rVV10 converged them, and any other method is a single point on those. RPBE has no dispersion term, so can put a state that dispersion binds, as it does a large adsorbed molecule, far too high. This sort missed our check against the temperatures at which chlorosilanes and TiCl₄ begin to etch fluoride powders, which tests only an order. Over 17 cases, the energy of an atom's whole removal from one flat face in r²SCAN+rVV10 put 28 of 38 like pairs (74%) in the measured order, where the mark was 75% and chance gives 50%. Those cases rest on seven slabs, and no other ligand or sort of surface was tested. With two or more ligands on the atom, one search alone can miss a far lower form. "], "members": [{"member": "1", "note": "[Hf's share of the crystal] + H₂O → HfF₃(OH) + HF.", "r²SCAN+rVV10": 3.22, "HSE06-D3(BJ)": 2.83, "rev-vdW-DF2": 2.45, "RPBE": 1.02, "ωB97M-V": 3.22}, {"member": "2", "note": "[Hf's share of the crystal] + 2 H₂O → HfF₂(OH)₂ + 2 HF.", "r²SCAN+rVV10": 3.76, "HSE06-D3(BJ)": 3.34, "rev-vdW-DF2": 2.98, "RPBE": 1.6, "ωB97M-V": 3.72}, {"member": "3", "note": "[Hf's share of the crystal] + 3 H₂O → HfF(OH)₃ + 3 HF.", "r²SCAN+rVV10": 4.34, "HSE06-D3(BJ)": 3.89, "rev-vdW-DF2": 3.54, "RPBE": 2.2, "ωB97M-V": 4.28}, {"member": "4", "note": "[Hf's share of the crystal] + 4 H₂O → Hf(OH)₄ + 4 HF.", "r²SCAN+rVV10": 4.99, "HSE06-D3(BJ)": 4.5, "rev-vdW-DF2": 4.17, "RPBE": 2.87, "ωB97M-V": 4.89}], "agreement": {"margin": 0.03, "all methods but RPBE": {"on_each_member's_sign": {"agree": 4, "disagree": 0}, "on_each_pair's_order": {"agree": 6, "disagree": 0}}, "all methods": {"on_each_member's_sign": {"agree": 4, "disagree": 0}, "on_each_pair's_order": {"agree": 6, "disagree": 0}}, "HSE06-D3(BJ) against r²SCAN+rVV10": {"on_each_member's_sign": {"agree": 4, "disagree": 0}, "on_each_pair's_order": {"agree": 6, "disagree": 0}, "mean_difference": -0.438, "mean_absolute_difference_as_percent_of_the_mean_size": 10.7, "mean_absolute_difference_in_changes_between_members_as_percent_of_their_mean_size": 5.6}, "rev-vdW-DF2 against r²SCAN+rVV10": {"on_each_member's_sign": {"agree": 4, "disagree": 0}, "on_each_pair's_order": {"agree": 6, "disagree": 0}, "mean_difference": -0.792, "mean_absolute_difference_as_percent_of_the_mean_size": 19.4, "mean_absolute_difference_in_changes_between_members_as_percent_of_their_mean_size": 2.9}, "ωB97M-V against r²SCAN+rVV10": {"on_each_member's_sign": {"agree": 4, "disagree": 0}, "on_each_pair's_order": {"agree": 6, "disagree": 0}, "mean_difference": -0.05, "mean_absolute_difference_as_percent_of_the_mean_size": 1.2, "mean_absolute_difference_in_changes_between_members_as_percent_of_their_mean_size": 5.4}, "RPBE against r²SCAN+rVV10": {"on_each_member's_sign": {"agree": 4, "disagree": 0}, "on_each_pair's_order": {"agree": 6, "disagree": 0}, "mean_difference": -2.15, "mean_absolute_difference_as_percent_of_the_mean_size": 52.9, "mean_absolute_difference_in_changes_between_members_as_percent_of_their_mean_size": 4.4}}}]}